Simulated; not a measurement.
{"formula": "CaScBi", "space_group": "P4/nmm", "property": "orbital make-up of the electronic states", "method": {"name": "r²SCAN+rVV10, with Löwdin's projections of the states", "program": "our DFT code", "known_error": "In our tests on 61 crystals, our DFT code and VASP agreed within 0.05 eV on a centre and 1 point on a share nine times in ten, but another choice of orbitals often changes a share by 10 to 60% of itself, and typically moves a centre by 0.1 eV, or by 0.3 for an early metal's d and 0.7 for a metal's p."}, "notes": ["Our DFT code projects the states on free atoms' orbitals, made orthogonal by Löwdin's method, and our own script averages over energy, so counts and shares are approximate.", "A shell's centre is the mean energy of the middle 80% of its filled states, over all its element's atoms, and its marks are the means around their 10% and 90% points. Its count includes its share of the bonds, so a formally empty shell has one too.", "Energies are from the Fermi level, and states are counted down to −17 eV. A shell may have gaps between its marks, so its centre is a mean and needn't be a level. Weight in a distant band can pull a mark far out, and the centre too.", "Densities of states are of both spins, and are converged to about 5%, except beside narrow peaks and in dips. Those at the Fermi level are averaged over about 0.1 eV, so beside a steep edge they take in its tail.", "The rest of the states lies in shells that aren't named, such as most elements' outer s, or in no orbital, as between the atoms. Most metals' empty p shells aren't projected on, so their neighbours' counts and shares take in part of that weight.", "The empty d shell of Ca is projected on for the shares, and not for the counts.", "The d shells of Ca and Sc are wide enough to take in part of the neighbours' states, so their weight in the filled states and at the Fermi level can be too high.", "These states are calculated without spin–orbit coupling, which would split Bi 6p.", "The remaining notes are on the crystal's structure and ground state.", "r²SCAN+rVV10 can give a metal moments that are too large, or that the real one lacks, and can choose the wrong order."], "caution": "The crystal's structure or ground state is in some doubt; see the notes after the results.", "structure": {"origin_choice": 2, "cell": {"a": 4.511, "c": 8.365}, "sites": [["Ca", "2c", 0.25, 0.25, 0.3446], ["Sc", "2a", 0.75, 0.25, 0], ["Bi", "2c", 0.25, 0.25, 0.7404]], "relaxed_in": "r²SCAN+rVV10", "starting_structure": "a calculated one from the Alexandria database"}, "values": {"filled_shells": {"Sc 3d": {"electrons_per_atom": 2.0, "centre_eV": -1.17, "lower_mark_eV": -3.9, "upper_mark_eV": -0.1}, "Bi 6s": {"electrons_per_atom": 1.7, "centre_eV": -11.32, "lower_mark_eV": -11.6, "upper_mark_eV": -10.3}, "Bi 6p": {"electrons_per_atom": 4.5, "centre_eV": -2.85, "lower_mark_eV": -4.1, "upper_mark_eV": -1.7}}, "states_at_the_fermi_level_per_eV_per_atom": 0.69, "mean_states_per_eV_per_atom_in_ranges_from_the_fermi_level": {"−1.5 to 0 eV": 0.45, "−0.3 to 0 eV": 0.63, "0 to 0.3 eV": 0.41, "0 to 1.5 eV": 0.77}, "shares_at_the_fermi_level_percent": {"Sc 3d": 59, "Ca 3d": 19, "Bi 6p": 4, "the rest": 18}, "states_at_the_fermi_level_per_eV_per_atom_of_its_element": {"Ca 3d": 0.4, "Sc 3d": 1.23, "Bi 6s": 0.007, "Bi 6p": 0.089}}, "ground_state": {"method": "r²SCAN+rVV10", "program": "our DFT code", "energy_above_hull_meV_per_atom": 38, "magnetic_order": "antiferromagnetic"}, "notes_on_the_results": {"notes": ["Within 1.5 eV of the Fermi level the density of states, per eV and atom and averaged over about 0.1 eV, is highest (1.21) at +1.05 eV. Within 1.5 eV of the Fermi level it is lowest (0.089) at −1.25 eV.", "The remaining notes are on the crystal's structure and ground state.", "The crystal lies 38 meV per atom above another structure of this formula, one from Alexandria in space group I4/mmm.", "In its magnetic order, a distortion shifts atoms by up to 0.03 Å, which is averaged out in the structure that is given."]}, "run_times": {"this_property": ["Our DFT code, r²SCAN+rVV10 single point with density of states, 2 runs (24 atoms, 192 k-points, 675-point k-mesh for the density of states, spin-polarised): 2.5 to 2.7 min each on 16 vCPUs (AMD EPYC).", "Of these, the runs added for the analysis of the shells (methods run: r²SCAN+rVV10) used 40 vCPU-minutes.", "Of these, the runs added for the analysis of the Fermi level (methods run: r²SCAN+rVV10) used 43 vCPU-minutes.", "A calculation may also rest on runs that weren't added for it."]}}